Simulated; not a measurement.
{"formula": "Mg2Ge2As3P", "space_group": "C2", "property": "surface energy and band edges", "of": {"face": "(3 0 -1)", "termination": "Mg2Ge2As3P, with Mg2Ge2As3P at 2.00 Å beneath it as cut"}, "method": {"name": "r²SCAN on a slab, with HSE06 for the band edges that are marked so", "program": "dft", "known_error": "In our tests on ten faces, ionisation energies were on average 0.4 eV off in HSE06 and 0.8 in r²SCAN, and up to 1.1 and 1.7 too low (MgO), and seven faces' affinities 0.3 and 0.4 eV off on average, and up to 0.9 and 1.2; the surface energy is untested."}, "notes": ["The band edges are the crystal's own, and leave out the face's states in the gap.", "The cut breaks 4.2 Mg–As (2.60 to 2.62 Å), 2.1 Ge–As (2.43 Å) and 2.1 Ge–P (2.34 Å) bonds per nm², for the two new faces together.", "The slab is bare and stoichiometric. A learned potential (PET-OMat) chose its cut and starting positions, from which r²SCAN relaxed it, with its middle held. A reconstruction may have been missed.", "The remaining notes are on the crystal's structure and ground state.", "The gap in r²SCAN is typically 20 to 30% too narrow, by our tests."], "caution": "Some of these results are doubtful; see the notes after them.", "structure": {"cell": {"a": 12.411, "b": 5.931, "c": 5.892, "beta": 117.86}, "sites": [["Mg", "4c", 0.1209, 0, 0.8637], ["Ge", "4c", 0.1235, 0.488, 0.3786], ["As", "2a", 0, 0.7149, 0], ["As", "4c", 0.2501, 0.7412, 0.727], ["P", "2b", 0, 0.2741, 0.5]], "relaxed_in": "r²SCAN", "starting_structure": "a calculated one from the Open Quantum Materials Database", "slab": {"atoms": 72, "thickness_A": 18.0, "surface_cell": {"a": 5.93, "b": 16.17, "gamma": 90.0}}}, "values": {"surface_energy_J_per_m2": 0.72, "ionisation_energy_eV": 5.34, "electron_affinity_eV": 3.87, "ionisation_energy_hse06_eV": 5.53, "electron_affinity_hse06_eV": 3.75, "gap_at_face_eV": 0.9, "empty_surface_states_below_conduction_bottom_eV": 0.56, "tensile_surface_stress_averaged_over_directions_N_per_m": 0.6, "outer_atoms_move_out_from_slab_middle_A": {"As": {"least": 0.13, "greatest": 0.33}, "Ge": {"least": -0.62, "greatest": -0.46}, "Mg": -0.34, "P": 0.21}}, "ground_state": {"method": "r²SCAN", "program": "dft", "energy_above_hull_meV_per_atom": 12, "magnetic_order": "none"}, "notes_on_the_results": {"notes": ["Those differ slightly, which adds to the error of any difference between the runs, and can by itself fail a check."]}, "run_times": {"this_property": ["The learned potential PET-OMat, first guess at the structure, which DFT may not use (8 atoms): 10 s on 4 vCPUs (Intel Xeon).", "The learned potential PET-OMat, screening and relaxations of candidate slabs, 4 runs (at most 128 atoms): from 40 s (1 face) to 5.1 min (15 faces) on 16 vCPUs (AMD EPYC), summing to 7.8 min.", "r²SCAN relaxation in a fixed cell, 2 runs (48 atoms, cell with vacuum): 1.8 min (3 k-points, 6 steps) and 2.1 min (6 k-points, 7 steps) on 4 vCPUs.", "r²SCAN relaxation in a fixed cell, 4 runs (cell with vacuum): from 71 s (48 atoms, 6 k-points, 6 steps) to 2.2 min (64 atoms, 12 k-points, 6 steps) on 16 vCPUs (AMD EPYC), summing to 6.8 min.", "r²SCAN single point, 8 runs: from 13 s (8 atoms, 60 k-points) to 2.7 min (48 atoms, 10 k-points, cell with vacuum) on 4 vCPUs, summing to 7.9 min.", "r²SCAN single point, 16 runs: from 21 s (16 atoms, 105 k-points) to 4.1 min (64 atoms, 40 k-points, cell with vacuum) on 16 vCPUs (AMD EPYC), summing to 20 min.", "r²SCAN single point with band energies, 3 runs (cell with vacuum): from 2.7 min (64 atoms, 15 k-points, bands at 17 k-points) to 3.1 min (72 atoms, 10 k-points, bands at 18 k-points) on 16 vCPUs (AMD EPYC), summing to 8.8 min.", "r²SCAN single point with band energies, 2 runs (8 atoms, bands at 1 k-point): 10 s (42 k-points) and 12 s (75 k-points) on 4 vCPUs (AMD EPYC).", "HSE06 single point with band energies (8 atoms, 75 k-points, bands at 3 k-points): 48 s on 16 vCPUs (Intel Xeon).", "HSE06 single point, 2 runs (48 atoms, cell with vacuum): 59 min (6 k-points) and 60 min (3 k-points) on 16 vCPUs (AMD EPYC).", "HSE06 single point (48 atoms, 6 k-points, cell with vacuum): 3.0 min on 16 vCPUs (AMD EPYC).", "Together these used 45 vCPU-hours.", "These runs were for 5 cuts of its faces together."]}}